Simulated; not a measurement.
{"material": "NbPtSi on InAlP₂(001)", "family": "metallic compounds on III–V and II–VI semiconductors", "design": {"semiconductor": "InAlP2", "face": "(001)", "contact": "NbPtSi"}, "name": "NbPtSi on InAlP₂(001)", "semiconductor": "InAlP2", "semiconductor_face": "(001)", "contact": "NbPtSi", "contact_structure": "relaxed from COD 1522281", "contact_space_group": "Pnma", "spin": "none, so any magnetic order is left out", "terminating_element": null, "segregated_element": null, "method": "Periodic cells of alternating semiconductor and contact, each with two interfaces and its own orientation of the contact, which takes the strain. The learned potential PET-MAD chose each cell's endings and arrangement. Our DFT code then relaxed all but the semiconductor's middle in r²SCAN (PAW, 480 eV). A barrier joins r²SCAN's Fermi level to the bulk's HSE06 band edges through the electrostatic potential in that middle, with spin–orbit coupling in the valence edge. It and the interface energy are means of the cell's two interfaces. The interface energy is against the bulk semiconductor and the strained contact, whose strain energy is the learned potential's, at the chemical potentials given, which are in the middle of any range that is left free, and against the pure element for any added atoms. That with no reservoir has each cell at the potentials that favour it least, of those that the two crystals allow with the difference between the two mixed elements held as given. A relaxation has settled once its forces are under 0.12 eV/Å and the next step promises under 0.03 eV, or once they are under 0.35 eV/Å and two steps have gained under 0.03 eV.", "check_against_measurements": {"summary": "This method failed its comparison with measurements on such contacts. Against 47 published barriers of cleanly laid contacts on III–V crystals, nearly all pure metals and two on an antimony-covered face, it was 0.30 eV off (root mean square), and 0.19 eV too low on average. The difference between two contacts on one crystal was 0.22 eV off, which is worse than the 0.17 eV of predicting none, though the difference between two semiconductors under one metal did beat that. These compounds, the ordered alloys and interface energies are unchecked. So these values are this method's, and aren't known to be a real contact's.", "properties": {}}, "notes": ["every interface is clean and at 0 K; the search lets the outer 3 to 4 Å of each crystal mix, which for a reactive metal can take up most or all of the contact, as that may be only 11 Å thick", "the search is short and can miss the lowest arrangement, and the barriers have no image lowering or band bending", "the k-mesh is shifted to leave out the zone's centre, so states at a band's very edge aren't sampled; a negative barrier means that the Fermi level lies in the band, and its size is rough", "VASP supplied the band edges' small steps from the k-mesh to the true extrema, and the spin–orbit shift", "the two mixed elements' chemical potentials differ as the energies of formation of InP and AlP do, or as nearly as the contact allows", "InAlP₂ is an ordered crystal, which stands for the alloy with equal parts"], "caution": "Some of these results are doubtful; see the notes after them.", "electron_barrier_eV": 1.29, "hole_barrier_eV": 0.94, "hse06_band_gap_eV": 2.23, "interface_energy_J_per_m2": 1.17, "interface_energy_with_no_reservoir_J_per_m2": 2.16, "values_are": "means over the cells", "cells_without_a_result": 0, "barrier_standard_error_eV": 0.13, "barrier_standard_error_is": "from these cells' scatter", "chemical_potentials_against_the_elements_eV": {"In": -0.36, "Al": -1.1, "P": -0.36, "Nb": -0.86, "Pt": -0.86, "Si": -0.86}, "cells": [{"contact_face": "(001)", "contact_strains_percent": [5.1, -6.9], "area_angstrom2": 96.6, "formula": "Al24In24Nb26P53Pt32Si23", "electron_barrier_eV": 1.17, "hole_barrier_eV": 1.07, "interface_energy_J_per_m2": 1.17, "rough_electron_barriers_at_the_semiconductors_upper_and_lower_faces_from_the_field_in_its_middle_eV": [1.34, 1.0], "k_mesh": [4, 2, 1], "largest_force_eV_per_angstrom": 0.151, "relaxation_settled": true, "thickest_mixed_layer_angstrom": 1.3, "contact_atoms": 81, "contact_atoms_over_3.6_angstrom_from_the_semiconductors": 43, "structure_from_the_learned_potential": {"lattice_angstrom": [[8.024, 0.0, 0.0], [0.0, 12.035, 0.0], [-3.94, 1.086, 36.499]], "species": ["Nb", "Nb", "Nb", "Nb", "Nb", "Nb", "Nb", "Nb", "Si", "Si", "Si", "P", "Pt", "Pt", "Pt", "Pt", "Pt", "Pt", "Pt", "Pt", "P", "P", "P", "P", "P", "In", "In", "In", "In", "In", "In", "P", "P", "P", "P", "P", "P", "Al", "Al", "Al", "Al", "Al", "Al", "P", "P", "P", "P", "P", "P", "In", "In", "In", "In", "In", "In", "P", "P", "P", "P", "P", "P", "Al", "Al", "Al", "Al", "Al", "Al", "P", "P", "P", "P", "P", "P", "In", "In", "In", "In", "In", "In", "P", "P", "P", "P", "P", "P", "Al", "Al", "Al", "Al", "Al", "Al", "P", "P", "P", "P", "P", "P", "In", "In", "In", "In", "In", "In", "P", "P", "P", "P", "P", "P", "Al", "Al", "Al", "Al", "P", "Al", "Al", "Nb", "P", "Nb", "Pt", "P", "Pt", "Pt", "P", "P", "Pt", "Pt", "Pt", "Pt", "Pt", "Si", "Si", "Si", "Si", "Nb", "Nb", "Nb", "Nb", "Nb", "Nb", "Nb", "Nb", "Si", "Si", "Si", "Si", "Pt", "Pt", "Pt", "Pt", "Pt", "Pt", "Pt", "Pt", "Si", "Si", "Si", "Si", "Nb", "Nb", "Nb", "Nb", "Nb", "Nb", "Nb", "Nb", "Si", "Si", "Si", "Si", "Pt", "Pt", "Pt", "Pt", "Pt", "Pt", "Pt", "Pt", "Si", "Si", "Si", "Si"], "cartesian_positions_angstrom": [[6.104, 11.539, -15.061], [2.066, 5.554, -15.074], [6.081, 5.555, -15.084], [2.05, 11.556, -14.98], [6.207, 8.573, -14.158], [1.92, 8.527, -14.142], [6.016, 2.623, -14.067], [2.158, 2.483, -13.987], [0.056, 6.725, -13.74], [4.155, 0.771, -13.492], [4.072, 7.088, -13.435], [0.364, 0.872, -13.272], [4.022, 10.295, -13.307], [0.081, 4.371, -13.162], [4.064, 4.569, -13.165], [0.09, 10.555, -13.103], [6.273, 0.522, -12.279], [2.036, 6.358, -12.279], [6.112, 6.424, -12.283], [2.332, 0.119, -11.957], [6.075, 3.998, -11.894], [2.085, 3.928, -11.882], [7.01, 8.638, -11.763], [1.24, 8.542, -11.69], [4.536, 11.384, -11.333], [6.106, 2.019, -10.065], [2.076, 1.943, -10.048], [1.918, 10.379, -9.957], [5.976, 9.925, -9.738], [6.001, 6.039, -9.728], [2.013, 6.04, -9.715], [4.086, 2.003, -8.428], [0.064, 2.077, -8.409], [3.881, 9.927, -8.278], [0.005, 10.131, -8.263], [-0.003, 6.037, -8.204], [4.012, 5.961, -8.182], [4.028, 12.03, -7.069], [8.024, 0.107, -7.006], [4.042, 3.903, -6.989], [0.029, 3.985, -6.987], [-0.007, 8.095, -6.977], [3.969, 8.001, -6.928], [6.013, 0.013, -5.719], [6.045, 3.998, -5.698], [6.007, 8.031, -5.697], [2.026, 0.014, -5.729], [2.034, 3.995, -5.7], [1.97, 8.02, -5.668], [6.018, 10.03, -4.14], [6.018, 2.006, -4.14], [6.018, 6.018, -4.14], [2.006, 10.03, -4.14], [2.006, 2.006, -4.14], [2.006, 6.018, -4.14], [0.0, 10.03, -2.588], [0.0, 2.006, -2.588], [0.0, 6.018, -2.588], [4.012, 10.03, -2.588], [4.012, 2.006, -2.588], [4.012, 6.018, -2.588], [0.0, 0.0, -1.294], [0.0, 4.012, -1.294], [0.0, 8.024, -1.294], [4.012, 12.035, -1.294], [4.012, 4.012, -1.294], [4.012, 8.024, -1.294], [6.018, 0.0, 0.0], [6.018, 4.012, 0.0], [6.018, 8.024, 0.0], [2.006, 0.0, 0.0], [2.006, 4.012, 0.0], [2.006, 8.024, 0.0], [6.018, 10.03, 1.552], [6.018, 2.006, 1.552], [6.018, 6.018, 1.552], [2.006, 10.03, 1.552], [2.006, 2.006, 1.552], [2.006, 6.018, 1.552], [0.0, 10.03, 3.104], [0.0, 2.006, 3.104], [0.0, 6.018, 3.104], [4.012, 10.03, 3.104], [4.012, 2.006, 3.104], [4.012, 6.018, 3.104], [0.0, 0.0, 4.398], [0.0, 4.012, 4.398], [0.0, 8.024, 4.398], [4.012, 12.035, 4.398], [4.012, 4.012, 4.398], [4.012, 8.024, 4.398], [6.015, -0.049, 5.722], [6.011, 4.018, 5.685], [6.014, 7.933, 5.703], [2.015, 0.01, 5.678], [2.008, 4.136, 5.66], [2.006, 7.973, 5.704], [2.058, 2.11, 7.109], [2.06, 9.999, 7.194], [6.029, 2.008, 7.221], [6.026, 9.918, 7.253], [5.947, 5.953, 7.36], [1.955, 6.034, 7.418], [0.089, 2.132, 8.663], [0.05, 10.059, 8.684], [3.988, 2.1, 8.723], [4.021, 9.982, 8.774], [7.932, 5.946, 8.917], [3.972, 5.998, 8.952], [0.261, 0.118, 9.78], [3.881, 0.046, 9.834], [3.994, 3.914, 10.241], [0.036, 3.859, 10.242], [6.095, 0.068, 10.76], [0.495, 9.675, 10.945], [3.301, 9.461, 10.985], [7.752, 6.329, 11.384], [1.8, 7.563, 11.374], [4.032, 6.451, 11.442], [2.065, 11.583, 11.486], [6.006, 7.992, 11.691], [5.996, 4.159, 11.872], [2.007, 4.219, 11.875], [2.093, 1.836, 12.057], [6.095, 1.795, 12.095], [6.284, 10.342, 12.27], [0.078, 2.493, 13.211], [4.102, 2.504, 13.218], [0.182, 8.535, 13.203], [4.21, 8.627, 13.189], [4.034, 11.002, 13.379], [0.302, 10.952, 13.44], [4.07, 4.861, 13.496], [0.071, 4.858, 13.508], [2.116, 6.633, 13.789], [6.101, 6.53, 13.94], [2.144, 0.592, 14.178], [6.125, 0.529, 14.192], [2.094, 3.618, 15.006], [2.19, 9.668, 14.999], [6.117, 3.612, 15.034], [6.174, 9.632, 15.07], [0.131, 7.918, 15.494], [0.109, 1.912, 15.544], [4.151, 7.906, 15.457], [4.134, 1.929, 15.551], [0.12, 5.542, 15.843], [0.146, 11.532, 15.894], [4.122, 5.531, 15.847], [4.156, 11.554, 15.913], [2.137, 7.383, 16.815], [2.132, 1.419, 16.93], [6.145, 7.377, 16.859], [6.144, 1.408, 16.946], [2.126, 4.996, 17.234], [2.146, 11.047, 17.249], [6.142, 4.997, 17.257], [6.156, 11.048, 17.263], [0.132, 9.32, 17.695], [0.116, 3.32, 17.743], [4.142, 9.313, 17.645], [4.142, 3.322, 17.762], [0.124, 6.298, 18.735], [0.141, 0.326, 18.753], [4.14, 6.282, 18.731], [4.126, 0.327, 18.801], [2.109, 7.996, 19.147], [2.154, 2.024, 19.26], [6.179, 8.012, 19.181], [6.125, 2.002, 19.29], [2.134, 4.404, 19.592], [2.151, 10.397, 19.554], [6.153, 4.382, 19.628], [6.136, 10.425, 19.572], [0.139, 8.532, 20.602], [0.136, 2.517, 20.615], [4.143, 8.562, 20.419], [4.134, 2.538, 20.721], [0.132, 4.956, 21.002], [0.134, 10.919, 20.884], [4.153, 4.917, 20.999], [4.152, 10.98, 21.032]]}, "structure_relaxed_in_r2scan": {"lattice_angstrom": [[8.024, 0.0, 0.0], [0.0, 12.035, 0.0], [-3.992, 1.072, 36.546]], "species": ["Nb", "Nb", "Nb", "Nb", "Nb", "Nb", "Nb", "Nb", "Si", "Si", "Si", "P", "Pt", "Pt", "Pt", "Pt", "Pt", "Pt", "Pt", "Pt", "P", "P", "P", "P", "P", "In", "In", "In", "In", "In", "In", "P", "P", "P", "P", "P", "P", "Al", "Al", "Al", "Al", "Al", "Al", "P", "P", "P", "P", "P", "P", "In", "In", "In", "In", "In", "In", "P", "P", "P", "P", "P", "P", "Al", "Al", "Al", "Al", "Al", "Al", "P", "P", "P", "P", "P", "P", "In", "In", "In", "In", "In", "In", "P", "P", "P", "P", "P", "P", "Al", "Al", "Al", "Al", "Al", "Al", "P", "P", "P", "P", "P", "P", "In", "In", "In", "In", "In", "In", "P", "P", "P", "P", "P", "P", "Al", "Al", "Al", "Al", "P", "Al", "Al", "Nb", "P", "Nb", "Pt", "P", "Pt", "Pt", "P", "P", "Pt", "Pt", "Pt", "Pt", "Pt", "Si", "Si", "Si", "Si", "Nb", "Nb", "Nb", "Nb", "Nb", "Nb", "Nb", "Nb", "Si", "Si", "Si", "Si", "Pt", "Pt", "Pt", "Pt", "Pt", "Pt", "Pt", "Pt", "Si", "Si", "Si", "Si", "Nb", "Nb", "Nb", "Nb", "Nb", "Nb", "Nb", "Nb", "Si", "Si", "Si", "Si", "Pt", "Pt", "Pt", "Pt", "Pt", "Pt", "Pt", "Pt", "Si", "Si", "Si", "Si"], "cartesian_positions_angstrom": [[6.119, 11.547, -15.117], [2.113, 5.578, -15.118], [6.136, 5.572, -15.12], [2.144, 11.553, -15.048], [6.284, 8.591, -14.149], [1.945, 8.602, -14.093], [6.059, 2.62, -14.021], [2.182, 2.466, -13.978], [0.102, 6.746, -13.743], [4.136, 0.747, -13.553], [4.122, 7.09, -13.425], [0.375, 0.911, -13.308], [4.107, 10.28, -13.3], [0.13, 4.396, -13.197], [4.116, 4.549, -13.21], [0.143, 10.636, -13.184], [6.268, 0.498, -12.336], [2.089, 6.36, -12.302], [6.148, 6.428, -12.279], [2.359, 0.075, -11.962], [6.13, 4.014, -11.893], [2.127, 3.919, -11.9], [7.024, 8.603, -11.688], [1.252, 8.477, -11.593], [4.559, 11.425, -11.297], [6.095, 2.012, -10.09], [2.07, 1.942, -10.06], [1.85, 10.385, -9.943], [5.917, 9.878, -9.703], [6.017, 6.103, -9.722], [2.021, 6.133, -9.73], [4.08, 1.992, -8.438], [0.049, 2.048, -8.429], [3.827, 9.94, -8.272], [-0.048, 10.124, -8.247], [0.01, 6.03, -8.218], [4.014, 5.977, -8.205], [4.009, 12.035, -7.06], [8.004, 0.098, -7.0], [4.039, 3.907, -7.005], [0.025, 3.966, -7.004], [-0.026, 8.085, -6.974], [3.946, 8.005, -6.928], [5.994, 0.015, -5.709], [6.04, 3.999, -5.702], [5.987, 8.03, -5.691], [2.009, 0.016, -5.719], [2.029, 3.996, -5.704], [1.953, 8.017, -5.661], [6.018, 10.03, -4.14], [6.018, 2.006, -4.14], [6.018, 6.018, -4.14], [2.006, 10.03, -4.14], [2.006, 2.006, -4.14], [2.006, 6.018, -4.14], [0.0, 10.03, -2.588], [0.0, 2.006, -2.588], [0.0, 6.018, -2.588], [4.012, 10.03, -2.588], [4.012, 2.006, -2.588], [4.012, 6.018, -2.588], [0.0, 0.0, -1.294], [0.0, 4.012, -1.294], [0.0, 8.024, -1.294], [4.012, 12.035, -1.294], [4.012, 4.012, -1.294], [4.012, 8.024, -1.294], [6.018, 0.0, 0.0], [6.018, 4.012, 0.0], [6.018, 8.024, 0.0], [2.006, 0.0, 0.0], [2.006, 4.012, 0.0], [2.006, 8.024, 0.0], [6.018, 10.03, 1.552], [6.018, 2.006, 1.552], [6.018, 6.018, 1.552], [2.006, 10.03, 1.552], [2.006, 2.006, 1.552], [2.006, 6.018, 1.552], [0.0, 10.03, 3.104], [0.0, 2.006, 3.104], [0.0, 6.018, 3.104], [4.012, 10.03, 3.104], [4.012, 2.006, 3.104], [4.012, 6.018, 3.104], [0.0, 0.0, 4.398], [0.0, 4.012, 4.398], [0.0, 8.024, 4.398], [4.012, 12.035, 4.398], [4.012, 4.012, 4.398], [4.012, 8.024, 4.398], [6.014, -0.043, 5.718], [6.011, 4.026, 5.681], [6.013, 7.942, 5.7], [2.015, 0.018, 5.681], [2.009, 4.148, 5.664], [2.007, 7.989, 5.71], [2.065, 2.12, 7.1], [2.055, 10.017, 7.206], [6.027, 2.014, 7.203], [6.012, 9.93, 7.242], [5.961, 5.963, 7.348], [1.981, 6.056, 7.411], [0.083, 2.154, 8.644], [0.034, 10.091, 8.681], [3.999, 2.134, 8.714], [4.019, 10.022, 8.781], [7.948, 5.995, 8.897], [3.993, 6.056, 8.952], [0.244, 0.141, 9.769], [3.873, 0.082, 9.823], [4.029, 3.96, 10.219], [0.046, 3.895, 10.199], [6.085, 0.102, 10.783], [0.48, 9.653, 10.934], [3.273, 9.455, 10.988], [7.742, 6.311, 11.374], [1.791, 7.514, 11.38], [4.074, 6.453, 11.454], [2.046, 11.604, 11.438], [6.086, 8.045, 11.773], [6.024, 4.144, 11.847], [2.02, 4.206, 11.861], [2.076, 1.844, 12.041], [6.086, 1.82, 12.09], [6.327, 10.373, 12.28], [0.066, 2.489, 13.233], [4.1, 2.491, 13.237], [0.163, 8.5, 13.236], [4.242, 8.618, 13.199], [4.037, 10.971, 13.475], [0.282, 10.941, 13.521], [4.083, 4.838, 13.526], [0.098, 4.846, 13.555], [2.145, 6.638, 13.796], [6.096, 6.511, 13.93], [2.131, 0.592, 14.144], [6.122, 0.522, 14.147], [2.102, 3.638, 15.09], [2.177, 9.65, 15.007], [6.102, 3.65, 15.074], [6.171, 9.62, 15.137], [0.139, 7.886, 15.522], [0.101, 1.893, 15.534], [4.158, 7.89, 15.47], [4.137, 1.897, 15.536], [0.124, 5.547, 15.888], [0.132, 11.552, 15.95], [4.109, 5.543, 15.88], [4.156, 11.565, 15.962], [2.139, 7.373, 16.854], [2.133, 1.34, 16.921], [6.145, 7.314, 16.884], [6.144, 1.384, 16.943], [2.133, 5.017, 17.311], [2.139, 10.987, 17.263], [6.138, 4.968, 17.321], [6.153, 11.046, 17.321], [0.11, 9.27, 17.741], [0.154, 3.272, 17.747], [4.18, 9.273, 17.679], [4.12, 3.27, 17.767], [0.133, 6.265, 18.789], [0.139, 0.296, 18.803], [4.139, 6.241, 18.793], [4.133, 0.282, 18.825], [2.117, 7.998, 19.185], [2.149, 1.986, 19.26], [6.175, 8.012, 19.186], [6.133, 1.972, 19.288], [2.137, 4.347, 19.659], [2.138, 10.368, 19.561], [6.143, 4.322, 19.668], [6.156, 10.395, 19.606], [0.127, 8.531, 20.663], [0.14, 2.556, 20.633], [4.151, 8.547, 20.469], [4.127, 2.52, 20.745], [0.113, 4.939, 21.054], [0.147, 10.882, 20.93], [4.16, 4.88, 21.067], [4.148, 10.96, 21.036]]}}, {"contact_face": "(011)", "contact_strains_percent": [-3.5, -6.9], "area_angstrom2": 96.6, "formula": "Al24In24Nb24P54Pt29Si26", "electron_barrier_eV": 1.42, "hole_barrier_eV": 0.81, "interface_energy_J_per_m2": 1.17, "rough_electron_barriers_at_the_semiconductors_upper_and_lower_faces_from_the_field_in_its_middle_eV": [1.3, 1.53], "k_mesh": [4, 2, 1], "largest_force_eV_per_angstrom": 0.06, "relaxation_settled": true, "thickest_mixed_layer_angstrom": 1.4, "contact_atoms": 79, "contact_atoms_over_3.6_angstrom_from_the_semiconductors": 53, "structure_from_the_learned_potential": {"lattice_angstrom": [[8.024, 0.0, 0.0], [0.0, 12.035, 0.0], [3.52, -6.046, 36.862]], "species": ["Si", "Si", "Pt", "Si", "Pt", "Si", "Pt", "Pt", "Nb", "Nb", "Nb", "Nb", "Nb", "Nb", "Nb", "Nb", "Pt", "Si", "Pt", "P", "Si", "P", "Pt", "Pt", "P", "P", "P", "P", "Pt", "In", "In", "In", "In", "In", "In", "P", "P", "P", "P", "P", "P", "Al", "Al", "Al", "Al", "Al", "Al", "P", "P", "P", "P", "P", "P", "In", "In", "In", "In", "In", "In", "P", "P", "P", "P", "P", "P", "Al", "Al", "Al", "Al", "Al", "Al", "P", "P", "P", "P", "P", "P", "In", "In", "In", "In", "In", "In", "P", "P", "P", "P", "P", "P", "Al", "Al", "Al", "Al", "Al", "Al", "P", "P", "P", "P", "P", "P", "In", "In", "In", "In", "In", "In", "P", "P", "P", "P", "P", "P", "Al", "Al", "Al", "Al", "Al", "Al", "P", "P", "P", "P", "P", "P", "Si", "Si", "Pt", "Pt", "Pt", "Pt", "Si", "Si", "Pt", "Pt", "Si", "Si", "Si", "Si", "Pt", "Pt", "Nb", "Nb", "Nb", "Nb", "Nb", "Nb", "Nb", "Nb", "Pt", "Pt", "Pt", "Pt", "Si", "Si", "Si", "Si", "Si", "Si", "Si", "Si", "Pt", "Pt", "Pt", "Pt", "Nb", "Nb", "Nb", "Nb", "Nb", "Nb", "Nb", "Nb", "Pt", "Pt", "Pt", "Pt", "Si", "Si", "Si", "Si"], "cartesian_positions_angstrom": [[4.304, 6.983, -15.235], [0.274, 7.113, -15.141], [4.003, 10.542, -15.241], [4.225, 0.903, -15.092], [8.04, 3.464, -15.247], [0.224, 1.054, -15.018], [0.001, 9.521, -15.186], [4.082, 4.54, -15.14], [2.336, 2.468, -14.089], [6.548, 5.511, -14.072], [2.473, 8.465, -13.979], [6.384, 11.532, -13.872], [5.7, 8.635, -13.718], [1.65, 11.389, -13.697], [1.645, 5.348, -13.743], [5.754, 2.605, -13.695], [4.085, 6.252, -12.904], [3.987, 10.357, -12.819], [0.057, 7.498, -12.67], [7.953, 9.855, -12.794], [7.976, 3.725, -12.778], [3.863, 3.863, -12.724], [3.996, 0.665, -12.614], [0.045, 1.382, -12.454], [5.996, 6.997, -11.705], [2.143, 7.058, -11.681], [6.078, 0.454, -11.489], [1.984, 0.426, -11.41], [4.001, 8.599, -11.36], [5.855, 10.174, -9.999], [2.16, 10.176, -9.971], [6.037, 2.505, -9.808], [2.002, 5.332, -9.748], [1.985, 2.473, -9.763], [6.037, 5.372, -9.696], [8.016, 9.993, -8.546], [4.005, 5.997, -8.278], [4.027, 2.039, -8.256], [8.009, 2.019, -8.242], [0.026, 5.966, -8.261], [4.018, 10.142, -8.179], [8.018, 11.992, -7.091], [0.002, 8.037, -7.096], [4.011, 8.041, -7.022], [4.02, 4.023, -6.944], [4.014, 0.086, -6.928], [8.031, 3.996, -6.918], [6.054, -0.008, -5.698], [6.019, 4.013, -5.65], [6.034, 8.029, -5.731], [1.969, -0.006, -5.704], [2.019, 4.009, -5.65], [1.991, 8.033, -5.729], [6.018, 10.03, -4.14], [6.018, 2.006, -4.14], [6.018, 6.018, -4.14], [2.006, 10.03, -4.14], [2.006, 2.006, -4.14], [2.006, 6.018, -4.14], [0.0, 10.03, -2.588], [0.0, 2.006, -2.588], [0.0, 6.018, -2.588], [4.012, 10.03, -2.588], [4.012, 2.006, -2.588], [4.012, 6.018, -2.588], [0.0, 0.0, -1.294], [0.0, 4.012, -1.294], [0.0, 8.024, -1.294], [4.012, 12.035, -1.294], [4.012, 4.012, -1.294], [4.012, 8.024, -1.294], [6.018, 0.0, 0.0], [6.018, 4.012, 0.0], [6.018, 8.024, 0.0], [2.006, 0.0, 0.0], [2.006, 4.012, 0.0], [2.006, 8.024, 0.0], [6.018, 10.03, 1.552], [6.018, 2.006, 1.552], [6.018, 6.018, 1.552], [2.006, 10.03, 1.552], [2.006, 2.006, 1.552], [2.006, 6.018, 1.552], [0.0, 10.03, 3.104], [0.0, 2.006, 3.104], [0.0, 6.018, 3.104], [4.012, 10.03, 3.104], [4.012, 2.006, 3.104], [4.012, 6.018, 3.104], [0.0, 0.0, 4.398], [0.0, 4.012, 4.398], [0.0, 8.024, 4.398], [4.012, 12.035, 4.398], [4.012, 4.012, 4.398], [4.012, 8.024, 4.398], [6.019, 0.022, 5.698], [6.017, 3.994, 5.71], [6.018, 7.99, 5.667], [2.006, 0.021, 5.667], [2.005, 4.016, 5.71], [2.007, 7.989, 5.697], [6.022, 10.005, 7.187], [2.009, 10.042, 7.186], [6.015, 6.012, 7.258], [2.004, 1.999, 7.259], [1.994, 6.006, 7.31], [6.006, 2.006, 7.31], [4.016, 10.023, 8.709], [0.006, 10.01, 8.71], [4.036, 5.999, 8.846], [0.024, 2.003, 8.848], [7.986, 6.037, 8.865], [3.974, 1.966, 8.867], [7.972, 11.963, 10.067], [3.956, 8.07, 10.068], [8.014, 4.016, 10.163], [4.003, 3.985, 10.164], [4.028, 11.939, 10.131], [0.014, 8.095, 10.136], [1.951, 11.684, 11.282], [5.96, 8.343, 11.282], [2.003, 4.4, 11.42], [6.016, 3.593, 11.418], [6.044, 12.004, 11.464], [2.031, 8.017, 11.471], [5.959, 10.104, 12.799], [1.951, 9.921, 12.798], [6.226, 1.729, 13.034], [2.208, 6.258, 13.042], [6.269, 7.202, 13.25], [2.262, 0.792, 13.247], [6.032, 4.62, 13.373], [2.02, 3.376, 13.375], [3.945, 10.5, 14.128], [7.959, 9.526, 14.122], [4.16, 6.841, 14.248], [0.151, 1.157, 14.242], [4.336, 0.902, 14.311], [0.316, 7.092, 14.325], [3.907, 4.486, 14.524], [7.918, 3.51, 14.525], [6.38, 11.63, 15.298], [2.362, 8.391, 15.302], [2.465, 2.305, 15.65], [6.464, 5.689, 15.652], [1.552, 11.404, 15.564], [5.573, 8.617, 15.578], [5.525, 2.593, 15.902], [1.513, 5.406, 15.907], [8.006, 1.45, 16.785], [8.024, 7.606, 16.844], [4.014, 0.372, 16.822], [3.985, 6.542, 16.802], [7.725, 9.941, 16.689], [7.699, 3.862, 16.965], [3.719, 10.073, 16.696], [3.684, 4.135, 16.965], [1.993, 0.953, 17.984], [2.017, 7.154, 18.048], [6.038, 0.83, 17.995], [6.003, 7.023, 18.006], [5.754, 10.459, 17.961], [5.709, 4.577, 18.144], [1.737, 9.548, 17.936], [1.7, 3.412, 18.145], [4.167, 2.344, 18.987], [4.14, 8.418, 19.088], [0.134, 11.586, 19.068], [0.144, 5.638, 19.014], [7.377, 8.599, 19.507], [7.304, 2.575, 19.433], [3.363, 11.385, 19.46], [3.295, 5.407, 19.452], [1.775, 1.504, 20.47], [1.733, 7.434, 20.604], [5.753, 0.504, 20.511], [5.718, 6.457, 20.508], [1.506, 9.874, 20.458], [1.482, 3.94, 20.538], [5.557, 10.119, 20.492], [5.473, 4.019, 20.536]]}, "structure_relaxed_in_r2scan": {"lattice_angstrom": [[8.024, 0.0, 0.0], [0.0, 12.035, 0.0], [3.563, -6.084, 36.873]], "species": ["Si", "Si", "Pt", "Si", "Pt", "Si", "Pt", "Pt", "Nb", "Nb", "Nb", "Nb", "Nb", "Nb", "Nb", "Nb", "Pt", "Si", "Pt", "P", "Si", "P", "Pt", "Pt", "P", "P", "P", "P", "Pt", "In", "In", "In", "In", "In", "In", "P", "P", "P", "P", "P", "P", "Al", "Al", "Al", "Al", "Al", "Al", "P", "P", "P", "P", "P", "P", "In", "In", "In", "In", "In", "In", "P", "P", "P", "P", "P", "P", "Al", "Al", "Al", "Al", "Al", "Al", "P", "P", "P", "P", "P", "P", "In", "In", "In", "In", "In", "In", "P", "P", "P", "P", "P", "P", "Al", "Al", "Al", "Al", "Al", "Al", "P", "P", "P", "P", "P", "P", "In", "In", "In", "In", "In", "In", "P", "P", "P", "P", "P", "P", "Al", "Al", "Al", "Al", "Al", "Al", "P", "P", "P", "P", "P", "P", "Si", "Si", "Pt", "Pt", "Pt", "Pt", "Si", "Si", "Pt", "Pt", "Si", "Si", "Si", "Si", "Pt", "Pt", "Nb", "Nb", "Nb", "Nb", "Nb", "Nb", "Nb", "Nb", "Pt", "Pt", "Pt", "Pt", "Si", "Si", "Si", "Si", "Si", "Si", "Si", "Si", "Pt", "Pt", "Pt", "Pt", "Nb", "Nb", "Nb", "Nb", "Nb", "Nb", "Nb", "Nb", "Pt", "Pt", "Pt", "Pt", "Si", "Si", "Si", "Si"], "cartesian_positions_angstrom": [[4.273, 7.062, -15.263], [0.28, 7.189, -15.177], [3.965, 10.629, -15.235], [4.196, 1.005, -15.09], [7.991, 3.562, -15.28], [0.177, 1.146, -15.041], [-0.018, 9.597, -15.203], [4.024, 4.636, -15.161], [2.272, 2.525, -14.016], [6.555, 5.633, -14.054], [2.459, 8.512, -13.978], [6.351, 11.657, -13.924], [5.667, 8.743, -13.718], [1.607, 11.475, -13.709], [1.602, 5.421, -13.739], [5.724, 2.71, -13.726], [4.088, 6.318, -12.939], [3.927, 10.471, -12.829], [0.022, 7.586, -12.631], [7.89, 9.937, -12.839], [7.943, 3.776, -12.807], [3.817, 3.929, -12.728], [3.97, 0.756, -12.543], [0.004, 1.463, -12.438], [5.954, 7.086, -11.669], [2.112, 7.109, -11.672], [6.058, 0.451, -11.467], [1.94, 0.49, -11.385], [3.976, 8.66, -11.417], [5.89, 10.273, -9.998], [2.119, 10.269, -9.965], [6.026, 2.557, -9.813], [2.002, 5.383, -9.714], [1.983, 2.561, -9.733], [6.027, 5.391, -9.7], [8.014, 10.003, -8.526], [4.011, 5.995, -8.26], [4.024, 2.026, -8.272], [7.998, 2.022, -8.252], [0.006, 5.99, -8.254], [4.018, 10.075, -8.253], [8.018, 12.002, -7.079], [-0.0, 8.038, -7.069], [4.012, 8.014, -7.004], [4.016, 4.007, -6.942], [4.013, 0.056, -6.964], [8.02, 4.003, -6.924], [6.042, -0.011, -5.706], [6.013, 4.012, -5.65], [6.032, 8.036, -5.718], [1.979, -0.009, -5.712], [2.01, 4.009, -5.656], [1.992, 8.037, -5.719], [6.018, 10.03, -4.14], [6.018, 2.006, -4.14], [6.018, 6.018, -4.14], [2.006, 10.03, -4.14], [2.006, 2.006, -4.14], [2.006, 6.018, -4.14], [0.0, 10.03, -2.588], [0.0, 2.006, -2.588], [0.0, 6.018, -2.588], [4.012, 10.03, -2.588], [4.012, 2.006, -2.588], [4.012, 6.018, -2.588], [0.0, 0.0, -1.294], [0.0, 4.012, -1.294], [0.0, 8.024, -1.294], [4.012, 12.035, -1.294], [4.012, 4.012, -1.294], [4.012, 8.024, -1.294], [6.018, 0.0, 0.0], [6.018, 4.012, 0.0], [6.018, 8.024, 0.0], [2.006, 0.0, 0.0], [2.006, 4.012, 0.0], [2.006, 8.024, 0.0], [6.018, 10.03, 1.552], [6.018, 2.006, 1.552], [6.018, 6.018, 1.552], [2.006, 10.03, 1.552], [2.006, 2.006, 1.552], [2.006, 6.018, 1.552], [0.0, 10.03, 3.104], [0.0, 2.006, 3.104], [0.0, 6.018, 3.104], [4.012, 10.03, 3.104], [4.012, 2.006, 3.104], [4.012, 6.018, 3.104], [0.0, 0.0, 4.398], [0.0, 4.012, 4.398], [0.0, 8.024, 4.398], [4.012, 12.035, 4.398], [4.012, 4.012, 4.398], [4.012, 8.024, 4.398], [6.019, 0.029, 5.708], [6.018, 4.004, 5.715], [6.018, 8.015, 5.681], [2.006, 0.009, 5.681], [2.006, 4.02, 5.715], [2.007, 7.995, 5.708], [6.024, 10.026, 7.207], [2.013, 10.033, 7.207], [6.023, 6.028, 7.245], [2.012, 1.997, 7.246], [1.999, 6.008, 7.308], [6.011, 2.016, 7.308], [4.019, 10.036, 8.737], [0.008, 10.022, 8.736], [4.046, 6.022, 8.841], [0.034, 2.003, 8.84], [7.986, 6.042, 8.861], [3.976, 1.985, 8.862], [8.016, 11.983, 10.074], [4.007, 8.076, 10.077], [8.017, 4.014, 10.137], [4.007, 4.011, 10.14], [4.018, 11.969, 10.128], [0.008, 8.091, 10.13], [1.974, 11.83, 11.364], [5.988, 8.23, 11.366], [1.999, 4.461, 11.374], [6.014, 3.563, 11.377], [6.049, 11.961, 11.433], [2.04, 8.097, 11.435], [6.01, 10.081, 12.728], [2.001, 9.979, 12.728], [6.166, 1.672, 13.036], [2.152, 6.349, 13.039], [6.172, 6.686, 13.131], [2.16, 1.346, 13.119], [6.028, 4.243, 13.461], [2.001, 3.792, 13.461], [4.007, 10.338, 14.065], [8.019, 9.713, 14.06], [4.114, 7.036, 14.225], [0.107, 0.976, 14.216], [4.2, 0.752, 14.22], [0.189, 7.268, 14.222], [3.969, 4.647, 14.56], [7.976, 3.363, 14.573], [6.298, 11.577, 15.295], [2.287, 8.469, 15.298], [2.546, 2.377, 15.618], [6.557, 5.654, 15.632], [1.725, 11.403, 15.51], [5.728, 8.651, 15.526], [5.465, 2.61, 15.808], [1.46, 5.414, 15.814], [8.03, 1.466, 16.742], [8.052, 7.622, 16.821], [4.048, 0.407, 16.822], [4.009, 6.547, 16.757], [7.835, 10.007, 16.69], [7.707, 3.844, 16.985], [3.823, 10.058, 16.69], [3.679, 4.173, 16.99], [2.028, 1.044, 17.969], [2.058, 7.171, 18.006], [6.092, 0.853, 17.976], [6.035, 6.974, 18.001], [5.829, 10.51, 17.951], [5.725, 4.561, 18.099], [1.817, 9.539, 17.93], [1.712, 3.444, 18.134], [4.24, 2.342, 19.079], [4.208, 8.408, 19.101], [0.228, 11.639, 19.083], [0.181, 5.687, 19.088], [7.38, 8.647, 19.424], [7.301, 2.612, 19.446], [3.349, 11.401, 19.381], [3.299, 5.431, 19.441], [1.804, 1.546, 20.501], [1.742, 7.506, 20.579], [5.793, 0.461, 20.517], [5.74, 6.525, 20.548], [1.493, 9.901, 20.465], [1.495, 3.95, 20.547], [5.557, 10.124, 20.484], [5.494, 4.124, 20.522]]}}], "notes_on_the_results": {"notes": ["in cells 1 and 2 the two interfaces together are rich in the semiconductor's anions, as the search could choose among a face's endings and add atoms; a real contact with fewer to draw on could have another barrier", "the search could add or remove atoms at the chemical potentials given, as if from a reservoir, and the interface energy includes what that gained; had the two crystals been their only source, with pure elements left over or the alloy's proportions shifted, the same cells would give 2.16 J/m², or less if those elements reacted in turn", "along (001) this ordered alloy is a stack of pure planes, and the search tried only three of each face's four endings, so which parent compound's layer meets the contact, and a surplus of up to a plane, may come from that limit or from only a slight preference"]}, "run_times": ["structure search with the learned potential PET-MAD, 2 runs (181 to 182 atoms): 697 to 941 s each on 16 vCPUs (AMD EPYC, Intel Xeon).", "r²SCAN relaxation in our DFT code, 2 runs (181 to 182 atoms): 304 to 673 s each on 16 vCPUs (AMD EPYC).", "r²SCAN single point in our DFT code (182 atoms): 961 s on 16 vCPUs (AMD EPYC).", "r²SCAN single point in our DFT code (181 atoms): 144 s on 16 vCPUs (AMD EPYC)."]}